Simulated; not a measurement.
{"formula": "MgB4", "space_group": "Pnma", "property": "elastic stiffness", "method": {"name": "r²SCAN, from the stresses under strains of about 1% with the atoms relaxed, at 0 K", "program": "dft", "known_error": "In our tests of r²SCAN on semiconductors and insulators without moments, the bulk modulus was typically 6% from the measured one (167 crystals), and the shear modulus 4%, mostly too high (57)."}, "notes": ["The constants are the independent ones, in Voigt's notation, with x along a and y in the plane of a and b.", "The first three moduli are a polycrystal's, as Hill's means of Reuss's and Voigt's bounds, and they give the sound speeds and the Debye temperature. The hydrostatic bulk modulus is a single crystal's, in the limit of zero pressure. The minimum conductivity is Cahill's estimate of what vibrations alone would carry in the same solid fully disordered, at high temperature, and isn't the crystal's.", "An elastically stable crystal can still have unstable vibrations."], "caution": "Some of these results are doubtful; see the notes after them.", "values": {"bulk_modulus_GPa": 165, "shear_modulus_GPa": 120, "young_modulus_GPa": 289, "poisson_ratio": 0.21, "elastically_stable": true, "elastic_constants_GPa": {"C11": 241, "C12": 13.1, "C13": 175, "C22": 515, "C23": 37.7, "C33": 297, "C44": 120, "C55": 194, "C66": 103}, "density_g_per_cm3": 2.53, "hydrostatic_bulk_modulus_GPa": 162, "bulk_modulus_bounds_GPa": [162, 167], "shear_modulus_bounds_GPa": [101, 138], "universal_anisotropy_index": 1.9, "bulk_over_shear_modulus": 1.38, "young_moduli_along_x_y_z_GPa": [137, 509, 168], "linear_compressibilities_along_x_y_z_per_TPa": [3.1, 1.77, 1.31], "longitudinal_sound_speed_km_per_s": 11.3, "transverse_sound_speed_km_per_s": 6.88, "mean_sound_speed_km_per_s": 7.6, "debye_temperature_K": 1093, "minimum_lattice_thermal_conductivity_W_per_m_K": 3.3}, "measured": ["Measured: density 2.495 g/cm³ (pycnometry)."], "structure": {"cell": {"a": 5.483, "b": 4.38, "c": 7.398}, "sites": [["Mg", "4c", 0.043, 0.25, 0.1386], ["B", "4c", 0.0521, 0.25, 0.6478], ["B", "4c", 0.2214, 0.25, 0.8477], ["B", "8d", 0.1328, 0.0581, 0.4372]], "relaxed_in": "r²SCAN", "starting_structure": "a measured one from the Crystallography Open Database"}, "ground_state": {"method": "r²SCAN", "program": "dft", "energy_above_hull_meV_per_atom": 0, "magnetic_order": "none"}, "notes_on_the_results": {"notes": ["The crystal is so anisotropic that its polycrystal's shear modulus, and what follows from that, is only a rough guide.", "The remaining notes are on the crystal's structure and ground state.", "In r²SCAN, a gap as narrow as this crystal's is often half the real one, or less."]}, "run_times": {"this_property": ["r²SCAN relaxation in a fixed cell for the elastic constants, 6 runs (20 atoms, 1,144 k-points): from 33 s to 79 s (both of those: 4 steps) on 16 vCPUs (AMD EPYC), summing to 5.4 min."]}}